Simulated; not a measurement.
{"formula": "Ta6MnAl", "space_group": "Pm-3", "property": "optical response and colour of a metal", "method": {"name": "r²SCAN", "program": "dft", "known_error": "In our tests on 21 metals, its reflectance near 633 nm missed the measured one by 4 percentage points in the median, but by 19 to 28 in copper, TiN and AuAl₂, and in an earlier test by 38 in VN."}, "notes": ["The spectrum is that of independent particles, without local fields or spin–orbit coupling. The free electrons' damping isn't calculated, but taken as 0.1 eV. The transitions between bands are smeared by 0.1 eV, and their lifetimes, which would smooth peaks and dips, are left out.", "A reflectance is a flat surface's at normal incidence, and the colour is that of its mirror reflection in daylight. They and ε are means over polarisations. The film is free-standing and has that mean ε, and the sunlight is AM1.5G. The sphere is far smaller than the wavelength, and a value for a range is a mean over photon energy.", "These are the figures of the magnetic order that is given, and can change much with that order. The plasma energy and colour can be far off if the moments are false.", "The lowest plasmon is taken as the first energy at which ε₁ rises through zero with an ε₂ under 2, or under 5 if that zero is sharp. The strongest peak of energy loss can lie far higher. Over 8 eV ε₁ often grazes zero, so the plasmon can be many eV wide, and another zero could have counted. Its energy hasn't been tested against measurement.", "The remaining notes are on the crystal's structure and ground state.", "r²SCAN can give a metal moments that are too large, or that the real one lacks, and can choose the wrong order."], "values": {"unscreened_plasma_energy_of_free_electrons_eV": 3.17, "lowest_plasmon_eV": 20.54, "interband_onset_eV": null, "reflectance_percent": {"450 nm": 58, "550 nm": 64, "633 nm": 65, "650 nm": 65}, "permittivity_at_633_nm": {"ε1": -7.5, "ε2": 32}, "interband_ε2": {"0.5 eV": 87, "0.75 eV": 71, "1 eV": 63, "1.25 eV": 54, "1.5 eV": 46, "2 eV": 31, "3 eV": 15, "5 eV": 11}, "plasmonic_quality_−ε1/ε2_at_633_nm": 0.23, "colour_CIELAB": {"L*": 84, "a*": 0, "b*": 5, "C*": 5}, "sunlight_absorbed_by_an_opaque_piece_percent": 35, "daylight_through_a_10_nm_film_percent": 16, "absorption_of_a_small_sphere_in_water_um2_per_um3": {"400 to 700 nm": 13, "700 to 1350 nm": 3.0}, "mean_interband_ε2_from_800_to_2500_nm": 63}, "structure": {"cell": {"a": 5.156}, "sites": [["Ta", "6f", 0.2473, 0, 0.5], ["Mn", "1a", 0, 0, 0], ["Al", "1b", 0.5, 0.5, 0.5]], "relaxed_in": "r²SCAN", "starting_structure": "a calculated one from the Alexandria database"}, "ground_state": {"method": "r²SCAN", "program": "dft", "energy_above_hull_meV_per_atom": 47, "magnetic_order": "ferrimagnetic"}, "notes_on_the_results": {"notes": ["The mean ε₁ first rises through zero at 0.35 eV, but with an ε₂ of 118 that is too damped to count as a plasmon. The lowest zero that is sharp, or has little loss, is the plasmon at 20.54 eV.", "The mean ε₂ of the transitions between bands is already over 1 at 0.3 eV, the lowest energy that is looked at, so no onset is given. A clear window, in which it stays under 1 just above the plasmon, is looked for only where the plasmon lies under 5 eV.", "The absorption of a small sphere of it in water has no strong, clear peak between 0.5 and 5 eV, but rises to 46 μm² per μm³ by 5 eV. The sphere's plasmon needs ε₁ near −3.5 and a small ε₂."]}, "run_times": {"this_property": ["r²SCAN single point with independent-particle optics (8 atoms, 686 k-points, 126 bands, k·p interpolation between the k-points, spin-polarised): 94 s on 4 vCPUs (AMD EPYC)."]}}